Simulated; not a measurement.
{"formula": "AgCu2F6", "space_group": "P2_1/c", "property": "magnetic ordering temperature, exchange couplings and magnons", "method": {"name": "r²SCAN+U (U = 3 eV on Cu) fit to collinear orders' energies, with a classical Monte Carlo", "program": "The DFT code and UppASD 6.0.2", "known_error": "Our tests had too few crystals with such spins to give its error."}, "notes": ["The couplings are from the energies of collinear orders, with the relaxed crystal held. 21 runs were made, in cells of up to 72 atoms. The k-meshes have 12 to 24 points.", "The Curie–Weiss temperature is much rougher than an ordering temperature, and can have the wrong sign where couplings compete.", "With the same couplings, quantum spins S would have mean-field and Curie–Weiss temperatures (S + 1)/S times as large as these classical ones.", "With a U the couplings and magnons may still be too strong. Classical spins order too low, which can hide that in the temperature.", "The remaining notes are on the crystal's structure and ground state.", "r²SCAN+U can choose the wrong magnetic order, or give one to a crystal that really has none.", "Where Cu is beyond divalent, the gap and the moments can be false: r²SCAN with a U gave both to LaCuO₃, whose films are paramagnetic metals (Wang et al., arXiv:2504.07369, 2025).", "With a U, an order of the d orbitals can distort a crystal far more than it really does."], "caution": "Some of these results are doubtful; see the notes after them.", "values": {"neel_temperature_K": null}, "structure": {"cell": {"a": 4.741, "b": 4.666, "c": 10.756, "beta": 108.13}, "sites": [["Ag", "2a", 0, 0, 0], ["Cu", "4e", 0.3366, 0.0042, 0.3306], ["F", "4e", 0.0572, 0.2044, 0.834], ["F", "4e", 0.2857, 0.6726, 0.984], ["F", "4e", 0.4138, 0.1963, 0.1871]], "relaxed_in": "r²SCAN+U (U = 3 eV on Cu)", "starting_structure": "a calculated one from the Alexandria database"}, "ground_state": {"method": "r²SCAN+U", "program": "dft", "energy_above_hull_meV_per_atom": 16, "magnetic_order": "antiferromagnetic"}, "notes_on_the_results": {"notes": ["Without a U, this fit gave KCuF₃ five times its measured temperature, so with spins on Cu none of the figures below is given as a value.", "They are fitted to E = −Σ J e·e over pairs of unit vectors, so a positive J favours parallel spins. There are 7 couplings, out to 3.9 Å, which take in those of longer bonds. Of the couplings, 4 are too small to tell from none, and taken as none. The fit has no separate term for one bond within that reach, at 3.90 Å, so its coupling is either missing or taken in by others. The fit misses the energies by 1.7 meV per spin, where those energies span 32 meV per spin. So large a misfit could hide weak couplings that matter, so the results are rough. The spins are Ag 1.0 and Cu 1.0 μB, by the orders' net moments. Divalent silver is like divalent copper, for which KCuF₃ came out over four times too warm, and it has hardly been tested here.", "The chief couplings in meV, each with the first atom's number of such neighbours and how their spins lie: Cu–Cu −8.1 (2 at 3.54 Å, opposed); Ag–Cu −6.7 (2 at 3.61 Å, opposed), −7.6 (2 at 3.63 Å, opposed).", "All of one atom's couplings add up to: Ag +28.6, Cu +30.6 meV. In such a sum each counts as positive where it favours this order. In the model, parallel spins lie 30 meV per spin above this order, with the structure held.", "In the model this order is stable against every small turn, so no spiral, canting or other order lies lower.", "In a classical Monte Carlo (UppASD) it orders at 49 K, against 116 K in mean field. In one direction its order has next to no stiffness, since its layers or chains are hardly coupled or since couplings cancel, and a lone layer or chain of such spins never quite orders. So the Monte Carlo's figure is only an estimate: the temperature at which the order spreads across the finite sample that was simulated, or across one of its layers. Whether and where the real crystal orders would depend on its anisotropy and on quantum fluctuations, which are left out. The Curie–Weiss temperature is −116 K for these classical spins.", "Magnons, by UppASD's linear spin-wave theory without anisotropy: their band is 61 meV wide, and long waves travel at 25 km/s in the fastest direction. The long waves' speed in the slowest direction couldn't be settled.", "The remaining notes are on the crystal's structure and ground state.", "The crystal's relaxation began in space group P4_2/mnm with 18 atoms in the primitive cell, and didn't keep that symmetry.", "In rougher runs, whose k-points may differ, another magnetic order lies only 2.0 meV per Ag or Cu atom above the one that is given, and has a gap in r²SCAN+U that is about 0.3 eV narrower.", "The crystal has moments on Ag, which has no U, and in our tests on such compounds the gap in r²SCAN+U was typically a third of HSE06's."]}, "run_times": {"this_property": ["r²SCAN+U single point, 21 runs (spin-polarised): from 13 s (36 atoms, 24 k-points) to 69 s (72 atoms, 12 k-points) on 16 vCPUs (AMD EPYC), summing to 11 min.", "UppASD, classical Heisenberg Monte Carlo temperature scan with the model's ground state and spin waves (12 spins and 24 couplings per cell, supercells of some thousands of spins): 61 s on 16 vCPUs (AMD EPYC).", "Together these used 3.2 vCPU-hours."]}}